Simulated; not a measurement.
{"formula": "CuCoGeS4", "space_group": "Imma", "property": "lattice thermal conductivity", "of": {"temperature_K": 600}, "method": {"name": "the phonons' Boltzmann equation with three-phonon, four-phonon and isotope scattering, and wave-like tunnelling between branches, on forces from r²SCAN", "program": "The DFT code, phono3py 4.13 and FourPhonon 1.3, with our own scripts for the force constants", "known_error": "In our test of r²SCAN near 300 K on 44 crystals that are bonded in three dimensions, it lay typically 13% above single crystals' measured values and 50% above polycrystals', and one in ten was off by a factor of 2."}, "notes": ["The crystal is taken as perfectly ordered, and any mixing of its elements on one kind of site, as in a solid solution, would usually lower the conductivity, and greatly if their masses differ widely.", "The conductivity is a mean over directions, for the perfect lattice as it is at 0 K, whether or not that survives to this temperature.", "The force constants were fitted to the forces in 100 randomly displaced supercells, with Born charges found by perturbation theory with r²SCAN.", "The strongest bonds set the cubic forces' share, which says little of a loosely held atom.", "The carriers' medians are weighted by the heat that each mode carries, and that of the free path needn't be the product of the other two. These medians follow whichever modes still carry the heat, so more scattering can raise them.", "Branches are counted from the lowest at each wavevector.", "The phonons' mesh has 630 wavevectors, and a listed mode's share of the heat is that of all its equivalent wavevectors together. The modes nearest Γ also stand for the longer waves that the mesh misses, so their shares, and those of the lowest frequencies, depend on the mesh.", "Tunnelling between branches is in the conductivity, and is left out of the shares of the heat and of the medians.", "An element's sites are numbered in the order in which the structure lists them.", "Wavevectors q are in the reciprocal axes of the conventional cell.", "The remaining notes are on the crystal's structure and ground state.", "r²SCAN puts Cu's and Ag's filled d levels too high, so such a compound's gap is typically 0.6 to 1.1 eV too narrow, and can close."], "structure": {"cell": {"a": 6.868, "b": 6.904, "c": 9.647}, "sites": [["Cu", "4e", 0, 0.25, 0.6311], ["Co", "4c", 0.25, 0.25, 0.25], ["Ge", "4a", 0, 0, 0], ["S", "8h", 0, 0.0291, 0.2451], ["S", "8i", 0.2424, 0.25, 0.0147]], "relaxed_in": "r²SCAN", "starting_structure": "a calculated one from the Alexandria database"}, "values": {"conductivity_W_per_m_K": 5.6, "conductivity_by_axis_W_per_m_K": {"a": 5.7, "b": 5.2, "c": 5.8}, "isotopically_pure_conductivity_W_per_m_K": 5.6, "conductivity_in_100_nm_grains_W_per_m_K": 3.3, "conductivity_by_axis_within_one_100_nm_grain_W_per_m_K": {"a": 3.5, "b": 3.2, "c": 3.3}, "frequency_below_which_heat_is_carried_in_100_nm_grains_cm-1": {"50%": 72, "90%": 184}, "percent_of_heat_by_the_lowest_three_branches_in_100_nm_grains": 76, "lattice_thermal_diffusivity_mm2_per_s": 2.3, "isochoric_heat_capacity_MJ_per_m3_K": 2.45, "heat_carriers": {"median_free_path_nm": 66, "median_speed_km_per_s": 3.4, "median_lifetime_ps": 15, "percent_of_heat_capacity_that_carries_half_the_heat": 0.44}, "frequency_below_which_heat_is_carried_cm-1": {"50%": 57, "90%": 148}, "percent_of_heat_by_frequency_cm-1": {"0 to 40": 28, "40 to 60": 26, "60 to 80": 20, "80 to 100": 11, "100 to 120": 2, "120 to 140": 1, "140 to 160": 3, "160 to 180": 2, "180 to 200": 1, "over 200": 5}, "percent_of_heat_by_branch": {"1": 27, "2": 37, "3": 22, "4": 1, "5": 1, "6": 0, "7 to 42": 12}, "modes_that_carry_the_most_heat": [{"branch": 2, "at": "q = (1/9, 1/7, 1/5)", "equivalent_wavevectors": 8, "frequency_cm-1": 43, "speed_km_per_s": 3.8, "lifetime_ps": 34, "percent_of_heat": 3.0}, {"branch": 2, "at": "q = (1/9, 0, 0)", "equivalent_wavevectors": 2, "frequency_cm-1": 22, "speed_km_per_s": 4.0, "lifetime_ps": 120, "percent_of_heat": 2.9}, {"branch": 3, "at": "q = (1/9, 0, 0)", "equivalent_wavevectors": 2, "frequency_cm-1": 34, "speed_km_per_s": 6.2, "lifetime_ps": 44, "percent_of_heat": 2.6}, {"branch": 1, "at": "q = (0, 0, 1/5)", "equivalent_wavevectors": 2, "frequency_cm-1": 27, "speed_km_per_s": 3.8, "lifetime_ps": 80, "percent_of_heat": 2.6}, {"branch": 3, "at": "q = (0, 0, 1/5)", "equivalent_wavevectors": 2, "frequency_cm-1": 42, "speed_km_per_s": 5.9, "lifetime_ps": 33, "percent_of_heat": 2.5}, {"branch": 3, "at": "q = (1/9, 0, 1/5)", "equivalent_wavevectors": 4, "frequency_cm-1": 57, "speed_km_per_s": 6.2, "lifetime_ps": 19, "percent_of_heat": 2.5}, {"branch": 2, "at": "q = (0, 0, 1/5)", "equivalent_wavevectors": 2, "frequency_cm-1": 28, "speed_km_per_s": 4.0, "lifetime_ps": 72, "percent_of_heat": 2.5}, {"branch": 2, "at": "q = (1/9, 1/7, 0)", "equivalent_wavevectors": 4, "frequency_cm-1": 35, "speed_km_per_s": 3.8, "lifetime_ps": 49, "percent_of_heat": 2.5}], "heat_capacity_weighted_anharmonic_linewidth_percent_of_frequency": 2.3, "cubic_forces_at_classical_thermal_displacements_percent_of_harmonic": 21, "four_phonon_percent_of_heat_carrying_phonons_scattering": 10, "tunnelling_percent_of_conductivity": 5}, "ground_state": {"method": "r²SCAN", "program": "dft", "energy_above_hull_meV_per_atom": 0, "magnetic_order": "none"}, "notes_on_the_results": {"notes": ["The conductivity would be 12% higher without four-phonon scattering, and unchanged in the relaxation-time approximation.", "Our own correction for the longest sound waves, which phono3py's mesh samples poorly, gives 16% of the conductivity.", "The grains' walls are taken to scatter every phonon. The conductivity in grains includes 0.27 W/(m K) of tunnelling, which was calculated again with the walls' scattering added to the modes' widths. The values by axis within one grain include tunnelling.", "Tunnelling isn't calculated again for the mean values without four-phonon scattering and with one isotope of each element, but is held at 0.27 W/(m K).", "By the fitted force constants, the lowest optical mode at Γ is 106 cm⁻¹, moving the atoms mostly along a, with 81% of its kinetic energy on Ge and 15% on S (12% on S2); and the lowest mode of the waves that double the cell, at q = (1/2, 0, 1/2), is 72 cm⁻¹, moving the atoms mostly along b, with 45% of its kinetic energy on Ge, 30% on S (20% on S2) and 18% on Cu. A mode can be low because its atoms are heavy, so these shares needn't show which atom is held most loosely.", "A separate calculation of its harmonic spectrum, by frozen waves, found no imaginary mode at its own wavevectors."]}, "run_times": {"this_property": ["Drawing of randomly displaced supercells: 2 s on 4 vCPUs (Intel Xeon).", "r²SCAN single point, 98 runs: from 8 s (42 atoms, 12 k-points) to 62 s (70 atoms, 12 k-points) on 16 vCPUs (Intel Xeon), summing to 41 min.", "r²SCAN single point, 6 runs (42 atoms, 9 k-points): 26 to 60 s each on 4 vCPUs (Intel Xeon), summing to 5.3 min.", "r²SCAN DFPT permittivity and Born charges with their ground state (14 atoms, 192 k-points, further k-points of its own for the field's response): 2.8 min on 16 vCPUs (Intel Xeon).", "phono3py and FourPhonon, phonon Boltzmann transport with three-phonon scattering and randomly sampled four-phonon processes, after a fit of force constants to given forces (14 atoms, 630 three-phonon q-points): 4.1 min on 16 vCPUs (AMD EPYC).", "Together these used 13 vCPU-hours."]}}